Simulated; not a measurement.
{"film": "amorphous In–Ga–Zn oxide (In:Ga:Zn = 1:3:6)", "defect": "one added H", "method": "Plane-wave PAW DFT in VASP 6.6.1, with the potentials In_d, Ga_d_GW, Zn, O and H, at 450 eV, in a periodic amorphous cell of about 72 metal atoms, made self-consistent at the one k-point (¼, ¼, ¼). Each run begins with a rough one in PBEsol, which in a charged cell gives a BRMIX warning, as it starts from neutral atoms. Every run is a single point at a structure that r²SCAN relaxed in our DFT code, in a cell that a learned potential had quenched. A defect's structure is a minimum from a search about one site. It needn't be the lowest there, nor its charge the stable one. The cell has one defect for about 100 O, and a uniform background cancels any charge. Its O are matched to the perfect film's by the least movement, which also names any vacant site, and a distance from the defect is from the nearest of that site and its H. r²SCAN and LAK are meta-GGAs, and HSE06 is a screened hybrid. A quadrupole coupling, as NMR sees it, is C_Q = eQV_zz/h, where V_zz is the largest principal value in size of the electric field gradient at the nucleus, with the atoms at rest and no spin. η is that tensor's asymmetry, from 0 to 1, and near 1 the sign of C_Q means little. Q is 2.85783 for ²H, −25.58 for ¹⁷O, 772 for ¹¹⁵In, 107 for ⁷¹Ga and 122 for ⁶⁷Zn, in mb (Pyykkö, Mol. Phys. 116, 1328, 2018), the last good to 8%. The cores are frozen, so their polarisation is left out. The atoms described are any H, any hydroxyl's O, the nearest metal to any H on metal and, where electrons are trapped, the nearby metal or pair of metals whose spheres gain most s electrons in r²SCAN. Beside an H, those must also match the metals that hold the electrons in our DFT code. If that leaves no O or no metal, the most changed one is added, which is that within 4 Å whose 1s level the defect moves most, up or down. In, Ga and Zn count as bonded to O within 2.65, 2.35 and 2.5 Å, and to H within 2.45, 2.2 and 2.25, and H to O within 1.3.", "film's_making": "The film is modelled by 8 cubic, periodic and stoichiometric cells of 154 atoms, with no surface and no hydrogen of their own. A learned potential cooled each from a melt, at 10 K/ps from 1,900 to 700 K, at no pressure. r²SCAN relaxed the cells to zero pressure, though a cube keeps a shear stress of about 1 GPa, and aged them: it put a vacancy (neutral, and +2) or a proton at each O, or a hydride beside each metal atom, relaxed, undid that and relaxed again, and kept any form that was over 0.04 eV lower with no O–O or metal–metal bond. A wider search can still find lower ones. A sputtered or ALD film isn't made so, and its structure may differ.", "known_errors": "Against PySCF's r²SCAN with all electrons in 11 small molecules, the gradients at In, Ga and Zn were on average 10 to 12% too small with the usual potentials, and 2 to 4% with semicore ones, which free the next s and p shells. With either they were about 4% too small at O, and 3% too large at H. In four cells of amorphous InGaZnO₄, semicore potentials raised In's by 10%, Ga's by 9% and Zn's by 4%. No value here is corrected for that. In five defects' cells with the usual potentials, a cutoff of 600 eV or four k-points moved an element's in r²SCAN by under 1% on average. No larger cell was tried, and no second code has repeated a film.", "lab_check": "Against seven measured couplings of Zn, Ga and O in crystalline oxides and hydroxides, r²SCAN's median miss was 20%, which misses our bar of 15%, LAK's 20% and HSE06's 18%. r²SCAN's were 20 to 26% too small at three Ga, 43% at the one Zn, and up to 17% too large at three O. With semicore potentials, which we tried afterwards, its median miss was 18%. We found none at In or H, or in a film.", "series": "Quadrupole couplings: added H atoms in amorphous In–Ga–Zn oxide (In:Ga:Zn = 1:3:6)", "cell": {"name": "cell 4, site 91", "atoms_with_no_defect": "In7 Ga21 Zn42 O84", "side_Å": 12.47, "film's_density_g/cm³": 5.44}, "charge": "−1", "hydrogen_is": "a hydroxyl", "atoms_within_4_Å_of_the_defect_or_described_below,_by_their_numbers_in_this_cell,_xyz_in_Å": "H 154: 0.00 0.00 0.00; O 87: -0.94 -0.34 -0.03; O 102: 1.42 0.71 0.27; Zn 57: -1.75 0.38 1.67; O 91: 0.27 -0.14 -2.60; Zn 28: 0.71 2.17 1.40; In 3: -1.73 0.05 -2.05; In 4: 1.36 1.62 -1.69; In 5: -1.17 -2.37 0.93; O 106: -0.74 2.20 -1.59; Zn 56: 1.03 -1.85 -1.97; In 6: 2.66 -0.99 0.65; O 134: -0.64 -2.68 -1.38; O 104: -0.36 1.27 2.79; O 71: -0.33 -1.56 2.66; O 97: -2.47 2.04 1.02; O 103: -2.93 -1.16 1.46; O 78: 2.58 -2.25 -0.99; Zn 63: 0.80 -0.07 3.51; Zn 62: -1.82 3.27 -0.29; O 110: 3.20 0.72 -2.14; Zn 38: 2.82 -2.43 2.79", "about_this_form": ["Its H is bonded as at charge +1, and metals nearby trap the two further electrons. Except in Ga-rich films with no In, such forms nearly always lie over their site's form at +1 in HSE06, even with the Fermi level at the conduction edge.", "The film doesn't go back once this defect is undone, so its changes include a lasting rearrangement."], "nuclei": [{"nucleus": "²H of atom 154", "is": "a hydroxyl's H", "neighbours_(and_how_many_O_each_metal_has)": "nearest O at 1.002 and 1.61 Å; its O has Zn at 2.02 Å (4 O), In at 2.20 Å (6 O), In at 2.26 Å (6 O)", "C_Q_MHz": {"r²SCAN": 0.185, "LAK": 0.182, "HSE06": 0.185}, "η": {"r²SCAN": 0.05, "LAK": 0.05, "HSE06": 0.04}}, {"nucleus": "¹⁷O of atom 87", "is": "a hydroxyl's O", "neighbours_(and_how_many_O_each_metal_has)": "Zn at 2.02 Å (4 O), In at 2.20 Å (6 O), In at 2.26 Å (6 O); H at 1.002 Å", "from_the_defect_Å": 1.0, "in_the_perfect_film": "Zn at 1.97 Å (4 O), In at 2.13 Å (6 O), In at 2.15 Å (5 O)", "moved_from_there_Å": 2.15, "in_the_perfect_film_in_r²SCAN": {"C_Q_MHz": -2.85, "η": 0.63}, "C_Q_MHz": {"r²SCAN": -4.15, "LAK": -4.51, "HSE06": -4.14}, "η": {"r²SCAN": 0.87, "LAK": 0.77, "HSE06": 0.92}}, {"nucleus": "¹¹⁵In of atom 6", "is": "a metal with a share of the trapped electrons", "neighbours": "O at 2.07, 2.14 and 2.23 Å; nearest metal Zn at 2.59 Å", "from_the_defect_Å": 2.91, "in_the_perfect_film": "O at 2.04, 2.07, 2.15, 2.22 and 2.25 Å; nearest metal Zn at 3.00 Å", "moved_from_there_Å": 0.7, "s_electrons_gained_in_r²SCAN": 0.16, "in_the_perfect_film_in_r²SCAN": {"C_Q_MHz": 242, "η": 0.7}, "C_Q_MHz": {"r²SCAN": 297, "LAK": 300, "HSE06": 318}, "η": {"r²SCAN": 0.74, "LAK": 0.8, "HSE06": 0.77}}, {"nucleus": "⁶⁷Zn of atom 38", "is": "a metal with a share of the trapped electrons", "neighbours": "O at 1.99, 2.00 and 2.00 Å; nearest metal In at 2.59 Å", "from_the_defect_Å": 4.65, "in_the_perfect_film": "O at 1.92, 1.97, 2.00 and 2.13 Å; nearest metal Zn at 2.87 Å", "moved_from_there_Å": 0.28, "s_electrons_gained_in_r²SCAN": 0.06, "in_the_perfect_film_in_r²SCAN": {"C_Q_MHz": 37.4, "η": 0.46}, "C_Q_MHz": {"r²SCAN": 19.5, "LAK": 20.0, "HSE06": 20.2}, "η": {"r²SCAN": 0.47, "LAK": 0.51, "HSE06": 0.51}}], "other_atoms_within_4_Å": {"columns": "the atom (and its neighbours), its distance from the defect in Å, C_Q in MHz in the perfect film in r²SCAN, the same here in r²SCAN, LAK and HSE06, and η here in r²SCAN", "rows": ["O 102 (In2Zn, was InZn2) 1.62 3.70 -3.80 -3.60 -3.94 0.96", "Zn 57 (4 O) 2.45 43.1 20.3 20.9 20.9 0.96", "O 91 (In2GaZn) 2.62 2.34 1.49 1.37 1.66 0.83", "Zn 28 (4 O) 2.68 -9.6 13.9 14.1 14.0 0.51", "In 3 (6 O) 2.68 -378 -334 -332 -350 0.38", "In 4 (6 O) 2.71 182 188 187 198 0.74", "In 5 (6 O, was 5 O) 2.80 200 -151 -149 -161 0.25", "O 106 (In2GaZn) 2.82 -2.36 -2.10 -2.06 -2.18 0.51", "Zn 56 (4 O) 2.89 34.1 33.7 34.1 33.9 0.41", "O 134 (InGaZn2) 3.08 -2.88 -2.03 -2.00 -2.10 0.48", "O 104 (Zn4) 3.08 -2.26 -1.49 -1.43 -1.55 0.18", "O 71 (InZn2, was InZn3) 3.11 4.47 4.35 3.96 4.54 0.38", "O 97 (InZn2) 3.36 6.03 5.30 5.00 5.50 0.28", "O 103 (InGaZn, was In2GaZn) 3.47 -3.53 4.41 4.08 4.58 0.63", "O 78 (InZn2) 3.56 4.71 4.97 4.65 5.19 0.85", "Zn 63 (4 O, was 5 O) 3.60 -27.7 55.0 56.1 55.2 0.49", "Zn 62 (4 O) 3.75 -22.3 -24.5 -24.9 -25.7 0.33", "O 110 (InZn2, was In2Zn2) 3.92 -1.48 4.29 3.91 4.52 0.58"]}, "run_times": ["r²SCAN ground state, with core levels and field gradients, in VASP, 2 runs (154 to 155 atoms): 477 to 484 s each on 16 vCPUs (AMD EPYC, Intel Xeon).", "LAK ground state, with core levels and field gradients, in VASP (155 atoms): 873 s on 16 vCPUs (AMD EPYC).", "HSE06 ground state, with core levels and field gradients, in VASP (155 atoms): 3,317 s on 16 vCPUs (Intel Xeon)."]}